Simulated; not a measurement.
{"formula": "BiTaO4", "space_group": "Cm", "property": "effective masses", "method": {"name": "r²SCAN without spin–orbit coupling or phonons, as the bare bands' conductivity masses, averaged over each edge's carriers at 300 K", "program": "The DFT code and BoltzTraP2 26.3.1", "known_error": "Without spin–orbit coupling, masses in compounds of Tl, Pb, Bi, Po or At can be far off, and in our tests on two lead chalcogenides were about four times the measured ones or more."}, "notes": ["A carrier's mass is the harmonic mean over directions.", "The distance to the next band is the least at one k-point, among the states within 0.1 eV of the edge.", "Spin–orbit coupling on its heavy atoms can change the masses markedly.", "Coordinates of k are in the reciprocal axes of the conventional cell.", "The remaining notes are on the crystal's structure and ground state.", "With spin–orbit coupling a gap in r²SCAN is usually too narrow, so it needn't be nearer the real one than the gap without."], "caution": "Some of these results are doubtful; see the notes after them.", "structure": {"cell": {"a": 11.804, "b": 3.92, "c": 3.974, "beta": 94.68}, "sites": [["Bi", "2a", 0, 0, 0], ["Ta", "2a", 0.2856, 0, 0.6418], ["O", "2a", 0.1245, 0, 0.6462], ["O", "2a", 0.2853, 0, 0.1779], ["O", "2a", 0.4601, 0, 0.7612], ["O", "2a", 0.8194, 0, 0.6981]], "relaxed_in": "r²SCAN", "starting_structure": "a calculated one from the Alexandria database"}, "values": {"electron_mass_mₑ": 0.74, "electron_masses_by_direction_mₑ": {"along c": 0.46, "along b": 0.57, "normal to the bc plane": 7.5}, "electron_density_of_states_mass_mₑ": 1.6, "effective_density_of_conduction_states_at_300_K_per_cm3": 5.1e+19, "conduction_bottom_at": "Γ", "distance_to_the_next_conduction_band_eV": 0.0, "hole_mass_mₑ": 2.0, "hole_masses_by_direction_mₑ": {"along c": 0.94, "normal to the bc plane": 3.3, "along b": 5.9}, "hole_density_of_states_mass_mₑ": 3.1, "effective_density_of_valence_states_at_300_K_per_cm3": 1.4e+20, "valence_top_at": "zone-boundary point k = (1, 0, −0.5)", "distance_to_the_next_valence_band_eV": 0.37}, "ground_state": {"method": "r²SCAN", "program": "dft", "energy_above_hull_meV_per_atom": 87, "magnetic_order": "none"}, "notes_on_the_results": {"notes": ["HSE06 puts the conduction bottom at zone-boundary point k = (1, 0, 0), so the electrons' masses may differ from these.", "With spin–orbit coupling the conduction bottom is at a point near k = (0.92, 0.02, 0.04), so the electrons' masses may differ from these.", "The remaining notes are on the crystal's structure and ground state.", "The crystal lies 87 meV per atom above another structure of this formula, a measured one (COD 1532721) in space group Pnna.", "Without spin–orbit coupling, a wide gap in r²SCAN of an oxide of Bi is typically within about 10% of the measured edge of absorption."]}, "run_times": {"this_property": ["r²SCAN single point with band energies, 6 runs (6 atoms, 100 k-points): from 6 s (bands at 1 k-point) to 17 s (bands at 320 k-points) on 4 vCPUs (AMD EPYC), summing to 81 s.", "BoltzTraP2, band interpolation and Boltzmann transport (6 atoms, 4 bands, 700 irreducible k-points): 13 s on 4 vCPUs (AMD EPYC).", "Together these used 6.3 vCPU-minutes."]}}